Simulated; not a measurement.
{"formula": "KLiPa2S5", "space_group": "I4/mcm", "property": "orbital make-up of the electronic states", "method": {"name": "r²SCAN, with Löwdin's projections of the states", "program": "our DFT code", "known_error": "In our tests on 61 crystals, our DFT code and VASP agreed within 0.05 eV on a centre and 1 point on a share nine times in ten, but another choice of orbitals often changes a share by 10 to 60% of itself, and typically moves a centre by 0.1 eV, or by 0.3 for an early metal's d and 0.7 for a metal's p."}, "notes": ["Our DFT code projects the states on free atoms' orbitals, made orthogonal by Löwdin's method, and our own script averages over energy, so counts and shares are approximate.", "A shell's centre is the mean energy of the middle 80% of its filled states, over all its element's atoms, and its marks are the means around their 10% and 90% points. Its count includes its share of the bonds, so a formally empty shell has one too.", "Energies are from the valence-band top, and states are counted down to −12 eV, or −17 for K 3p, Pa 6d and S 3p. A shell may have gaps between its marks, so its centre is a mean and needn't be a level. Weight in a distant band can pull a mark far out, and the centre too.", "In reality the 5f states of Pa are much changed by spin–orbit coupling and by correlation, which are left out, so their figures are only a rough guide.", "The shares of the highest filled and the lowest empty state are means over any states that are degenerate with them. Those within 0.3 eV can differ, since a flatter band nearby can outweigh that state.", "The rest of the states lies in shells that aren't named, such as most elements' outer s, or in no orbital, as between the atoms. Most metals' empty p shells aren't projected on, so their neighbours' counts and shares take in part of that weight.", "The d shell of Pa is wide enough to take in part of the neighbours' states, so its weight in the filled states can be too high.", "The remaining notes are on the crystal's structure and ground state.", "Few compounds of Pa have been made, so a missing competing phase is likelier than usual.", "A partly filled 5f shell has several states in r²SCAN, and a calculation can end in one that is up to 0.1 eV per atom above the lowest, with another gap and another ranking of the magnetic orders.", "r²SCAN puts the filled 5f levels of protactinium too high and the empty ones too low, so the real gap may be much wider than r²SCAN's.", "With spin–orbit coupling a gap in r²SCAN is usually too narrow, so it needn't be nearer the real one than the gap without.", "r²SCAN can choose the wrong magnetic order, or give one to a crystal that really has none."], "caution": "The crystal's structure or ground state is in some doubt; see the notes after the results.", "structure": {"cell": {"a": 7.619, "c": 14.012}, "sites": [["K", "4a", 0, 0, 0.25], ["Li", "4b", 0, 0.5, 0.25], ["Pa", "8h", 0.16, 0.66, 0], ["S", "4c", 0, 0, 0], ["S", "16l", 0.1464, 0.6464, 0.3763]], "relaxed_in": "r²SCAN", "starting_structure": "a calculated one from the Alexandria database"}, "values": {"filled_shells": {"K 3p": {"electrons_per_atom": 6.0, "centre_eV": -14.76, "lower_mark_eV": -14.8, "upper_mark_eV": -14.6}, "Pa 6d": {"electrons_per_atom": 2.5, "centre_eV": null, "lower_mark_eV": null, "upper_mark_eV": -2.4}, "Pa 5f": {"electrons_per_atom": 1.7, "centre_eV": -1.87, "lower_mark_eV": -4.2, "upper_mark_eV": -0.2}, "S 3p": {"electrons_per_atom": 4.6, "centre_eV": -3.77, "lower_mark_eV": -5.3, "upper_mark_eV": -2.3}}, "shares_within_0.3_eV_of_the_valence_band_top_percent": {"Pa 5f": 89, "Pa 6d": 6, "S 3p": 3, "the rest": 2}, "shares_within_0.3_eV_of_the_conduction_band_bottom_percent": {"Pa 5f": 81, "Pa 6d": 11, "S 3p": 5, "the rest": 3}, "shares_of_the_highest_filled_state_percent": {"Pa 5f": 94, "S 3p": 3, "Pa 6d": 2, "the rest": 1}, "shares_of_the_lowest_empty_state_percent": {"Pa 5f": 72, "Pa 6d": 15, "S 3p": 7, "the rest": 6}, "other_spins_edge_below_the_valence_band_top_eV": 1.6, "other_spins_edge_above_the_conduction_band_bottom_eV": 0.03, "top_and_bottom_have_opposite_spins": false}, "ground_state": {"method": "r²SCAN", "program": "our DFT code", "energy_above_hull_meV_per_atom": 0, "magnetic_order": "ferromagnetic", "kind_of_order_is_decided_in_this_method": false}, "notes_on_the_results": {"notes": ["Part of Pa 6d lies far down, among the s bands, which pull its lower mark down to −13.4 eV, and can pull its centre too, which comes out at −5.80 eV, so neither is given as a value.", "The highest energy at which K 3p holds most of the states is −14.68 eV, with no empty range between that and the next filled states.", "The remaining notes are on the crystal's structure and ground state.", "The ground state's moments on protactinium are the spins alone, without the orbital moments that spin–orbit coupling brings. The real moments on protactinium, and their order, may be quite different, or they may vanish.", "The magnetic order is undecided, since the lowest states are too close to rank with confidence."]}, "run_times": {"this_property": ["Our DFT code, r²SCAN single point with density of states (18 atoms, 5×5×5 k-mesh, 9×9×9 k-mesh for the density of states, spin-polarised): 77 s on 16 vCPUs (AMD EPYC)."]}}